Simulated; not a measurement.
{"material": "amorphous As₁₅Ge₁₃Se₇₂", "family": "infrared chalcogenide glasses", "design": {"base": "Se", "second": "As", "second_percent": 15, "third": "Ge", "third_percent": 13, "fourth": null, "fourth_percent": 0}, "nominal_atomic_percent": {"As": 15.0, "Ge": 13.0, "Se": 72.0}, "method": "One cell of this glass, which learned potentials quenched from the melt and DFT then relaxed. One cell's values scatter about the glass's. The melts were cooled under a load, which was chosen to bring six trial glasses near their measured densities. So fast a quench leaves more disorder than a real glass has, and the composition may really crystallise or unmix. VASP then calculated the cells in r²SCAN+rVV10 at one k-point, without spin. A cell counts as relaxed if no force is over 0.15 eV/Å. A learned potential proposes how the ions follow a strain or a field, and directions in which it slides are pinned. That can leave one cell's modulus a fifth too high. The moduli are Voigt's averages, an upper bound. Neighbours are counted within 0.4 Å of the sum of their covalent radii but not across four-membered rings, and their means are over the atoms. The mean bond length averages each kind of bond's median. The formation energy is from the elements' crystals and molecules, whose runs had their own cutoff and k-meshes, with no correction. The electrons' responses are plain r²SCAN's. The spectrum is of independent electrons on a finer mesh, with the empty bands raised by HSE06's shift. Tauc's line is fitted where α is 100,000 to 400,000 per cm. The index is at 1550 nm, from that spectrum alone. The index leaves out the defects' absorption, below the Tauc gap or under 0.25 eV in r²SCAN. A nearly gapless cell's index can be a fifth from the others'.", "check_against_measurements": {"summary": "Against measurements on chalcogenide films and glasses, this method's mean error, and its root-mean-square error in a change, were: density 3% low and 4% (32 cases, and 1 with no value); Young's modulus 14% low and 20% (32 cases); index 7% high and 11% (18 cases); dielectric constant κ 4% high and 24% (8 cases, and 2 with no value); Tauc gap 22% low and 29% (27 cases). Over amorphous materials of all sorts, they were 1% high and 2% for 50 bond lengths, and 1% high and 13% for 53 coordination numbers. Between like materials the Tauc gap did no better than predicting no change. There were too few cases to judge dielectric constant κ. No formation energy or thermal conductivity was compared.", "properties": {"density": {"bar": "met", "least_change_taken_as_resolved": "10%"}, "Young's modulus": {"bar": "missed, with an error in a change of 20%, against a bar of 13% and 44% for predicting no change", "least_change_taken_as_resolved": "22%"}, "refractive index": {"bar": "missed, with an error in a change of 11%, against a bar of 3.5% and 22% for predicting no change", "least_change_taken_as_resolved": "13%"}, "mean bond length": {"bar": "missed, with an error in a change of 2.7% among films, against a bar of 2% and 22% for predicting no change", "least_change_taken_as_resolved": "4%"}, "mean coordination number": {"bar": "missed, with an error in a change of 13% (15% among films), against a bar of 10% and 69% for predicting no change", "least_change_taken_as_resolved": "17%"}}, "failed": {"Tauc gap, between like materials": "an error in a change of 29%, against a bar of 9% and 24% for predicting no change"}}, "atoms_in_the_cell": {"As": 16, "Ge": 13, "Se": 74}, "density_g_per_cm3": 4.37, "youngs_modulus_gpa": 13.593, "mean_coordination": 2.408, "mean_bond_length_angstrom": 2.396, "formation_energy_ev_per_atom": -0.086, "bulk_modulus_gpa": 12.187, "shear_modulus_gpa": 5.172, "failures": [], "structure_from_the_learned_potential": {"cubic_cell_side_angstrom": 14.504, "positions_angstrom": {"As": [[11.895, 6.834, 7.892], [8.777, 13.059, 0.847], [5.973, 9.105, 13.841], [1.154, 10.572, 6.009], [1.654, 10.092, 11.66], [1.079, 6.726, 12.761], [2.387, 0.98, 10.639], [1.488, 3.147, 14.368], [7.864, 12.818, 4.347], [4.48, 4.867, 12.26], [7.033, 9.591, 10.721], [13.733, 10.551, 14.39], [0.643, 2.313, 4.148], [13.862, 13.445, 11.031], [1.574, 5.882, 1.829], [0.151, 8.607, 8.806]], "Ge": [[8.524, 13.047, 8.051], [1.133, 5.529, 6.437], [8.395, 1.503, 14.386], [12.989, 11.08, 3.943], [11.079, 5.62, 12.013], [5.269, 2.862, 9.902], [7.016, 10.68, 6.737], [2.164, 14.297, 2.067], [13.217, 3.565, 6.568], [2.515, 13.105, 13.131], [9.788, 7.038, 0.603], [10.749, 13.119, 10.571], [8.036, 4.33, 2.034]], "Se": [[8.434, 13.629, 10.342], [10.703, 6.604, 5.822], [13.121, 5.419, 10.79], [2.622, 7.896, 11.295], [3.577, 13.393, 11.053], [11.075, 3.735, 13.459], [7.401, 14.075, 13.515], [3.613, 0.586, 3.779], [11.011, 7.694, 13.178], [2.413, 7.373, 0.122], [13.98, 9.259, 12.307], [4.741, 5.186, 9.888], [2.575, 10.808, 13.781], [10.305, 3.814, 2.546], [4.508, 7.652, 3.044], [9.137, 10.766, 7.785], [10.087, 14.487, 6.951], [11.766, 12.877, 8.503], [10.114, 0.604, 1.213], [11.576, 11.593, 13.874], [5.001, 9.864, 9.494], [3.096, 4.025, 1.403], [11.977, 0.28, 11.726], [13.048, 1.687, 5.139], [8.106, 10.127, 14.333], [6.753, 2.496, 1.306], [13.024, 8.622, 1.274], [0.496, 0.284, 9.334], [4.249, 6.817, 5.242], [10.929, 10.991, 11.702], [10.14, 12.662, 3.457], [6.66, 7.603, 12.091], [0.3, 1.299, 1.952], [1.266, 10.72, 8.429], [1.208, 12.15, 2.502], [5.893, 10.993, 12.329], [10.732, 10.53, 4.278], [0.695, 3.693, 7.869], [14.09, 9.032, 3.326], [12.428, 3.267, 10.052], [5.594, 8.917, 7.439], [7.204, 10.416, 4.411], [13.897, 12.197, 5.813], [10.135, 7.604, 9.402], [6.759, 5.061, 3.893], [13.298, 12.547, 2.08], [1.821, 7.592, 7.338], [2.976, 9.401, 2.864], [6.68, 1.791, 5.689], [14.303, 4.718, 0.589], [12.669, 9.091, 7.532], [7.478, 2.528, 9.112], [3.828, 11.507, 3.576], [9.088, 9.044, 1.653], [0.395, 14.156, 13.149], [7.908, 5.713, 0.108], [3.726, 1.513, 8.695], [9.268, 2.592, 12.457], [3.254, 11.765, 5.873], [3.014, 4.84, 5.127], [11.317, 3.583, 8.028], [5.192, 2.546, 12.259], [9.34, 5.609, 10.372], [2.055, 4.434, 12.145], [3.709, 14.355, 0.274], [6.835, 13.315, 2.255], [7.704, 7.216, 4.323], [11.152, 6.01, 2.29], [8.479, 7.161, 6.497], [1.833, 0.568, 5.296], [13.58, 5.522, 5.205], [6.253, 12.886, 7.322], [8.82, 1.113, 5.06], [7.112, 3.627, 7.066]]}}, "structure_relaxed_by_dft": {"cubic_cell_side_angstrom": 14.478, "positions_angstrom": {"As": [[11.861, 6.811, 7.882], [8.731, 13.003, 0.835], [5.939, 9.047, 13.865], [1.151, 10.603, 6.024], [1.727, 10.097, 11.631], [1.113, 6.701, 12.776], [2.361, 1.008, 10.582], [1.524, 3.114, 14.445], [7.852, 12.778, 4.336], [4.538, 4.881, 12.255], [7.07, 9.55, 10.732], [13.715, 10.61, 14.292], [0.633, 2.421, 4.086], [13.83, 13.401, 10.953], [1.631, 5.879, 1.891], [0.172, 8.564, 8.768]], "Ge": [[8.519, 12.99, 8.007], [1.132, 5.555, 6.423], [8.329, 1.487, 14.325], [12.947, 11.095, 3.939], [10.995, 5.611, 11.994], [5.284, 2.829, 9.882], [7.042, 10.574, 6.703], [2.202, 14.288, 2.064], [13.142, 3.638, 6.566], [2.51, 13.118, 13.101], [9.777, 7.032, 0.59], [10.673, 13.084, 10.56], [8.044, 4.291, 2.056]], "Se": [[8.366, 13.606, 10.292], [10.668, 6.587, 5.799], [13.05, 5.379, 10.783], [2.669, 7.881, 11.317], [3.55, 13.389, 11.009], [11.006, 3.738, 13.462], [7.354, 14.015, 13.462], [3.647, 0.621, 3.775], [10.986, 7.7, 13.122], [2.441, 7.375, 0.164], [13.977, 9.336, 12.22], [4.855, 5.176, 9.875], [2.563, 10.83, 13.782], [10.327, 3.795, 2.531], [4.459, 7.526, 3.044], [9.15, 10.695, 7.795], [10.072, 14.418, 6.901], [11.742, 12.798, 8.516], [10.066, 0.593, 1.177], [11.448, 11.47, 13.858], [5.047, 9.747, 9.476], [3.172, 4.034, 1.444], [11.943, 0.25, 11.713], [13.053, 1.736, 5.136], [8.084, 10.105, 14.291], [6.736, 2.456, 1.338], [13.039, 8.683, 1.258], [0.473, 0.287, 9.261], [4.286, 6.7, 5.262], [10.776, 10.947, 11.685], [10.157, 12.725, 3.429], [6.677, 7.556, 12.121], [0.341, 1.331, 1.884], [1.273, 10.695, 8.442], [1.178, 12.186, 2.478], [5.738, 10.876, 12.273], [10.679, 10.57, 4.267], [0.622, 3.777, 7.91], [14.118, 9.087, 3.312], [12.344, 3.254, 10.003], [5.617, 8.803, 7.399], [7.257, 10.363, 4.359], [13.875, 12.213, 5.813], [10.07, 7.583, 9.386], [6.744, 4.996, 3.909], [13.252, 12.618, 2.121], [1.889, 7.615, 7.268], [3.011, 9.379, 2.929], [6.64, 1.789, 5.684], [14.33, 4.724, 0.652], [12.687, 9.051, 7.467], [7.492, 2.472, 9.098], [3.915, 11.454, 3.629], [9.075, 9.042, 1.638], [0.37, 14.127, 13.097], [7.864, 5.722, 0.164], [3.72, 1.517, 8.646], [9.225, 2.602, 12.41], [3.29, 11.754, 5.896], [3.018, 4.748, 5.184], [11.215, 3.605, 7.979], [5.138, 2.518, 12.243], [9.266, 5.58, 10.341], [2.098, 4.492, 12.141], [3.718, 14.375, 0.252], [6.789, 13.263, 2.241], [7.585, 7.2, 4.385], [11.163, 6.005, 2.245], [8.445, 7.117, 6.535], [1.845, 0.716, 5.261], [13.539, 5.593, 5.201], [6.248, 12.781, 7.254], [8.76, 1.082, 5.023], [7.129, 3.625, 7.073]]}}, "run_times": ["melt and quench on a learned NEP in LAMMPS, and an anneal on PET-MAD-S 1.6, 6 runs (97 to 103 atoms): 1,131 to 1,295 s each on 4 vCPUs (AMD EPYC).", "r²SCAN+rVV10 relaxation in VASP, 6 runs (97 to 103 atoms): 357 to 1,178 s each on 16 vCPUs (AMD EPYC, Intel Xeon).", "r²SCAN response to a field in VASP, 4 runs (97 to 103 atoms): 1,374 to 2,549 s each on 16 vCPUs (AMD EPYC).", "r²SCAN+rVV10 force constants in VASP, 4 runs (97 to 103 atoms): 821 to 908 s each on 16 vCPUs (AMD EPYC, Intel Xeon).", "r²SCAN+rVV10 elastic constants in VASP, 6 runs (97 to 103 atoms): 973 to 1,390 s each on 16 vCPUs (AMD EPYC, Intel Xeon).", "HSE06 levels in VASP, 4 runs (97 to 103 atoms): 171 to 252 s each on 16 vCPUs (AMD EPYC).", "r²SCAN optical spectrum in VASP, 4 runs (97 to 103 atoms): 403 to 801 s each on 16 vCPUs (AMD EPYC, Intel Xeon)."]}